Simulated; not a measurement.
{"formula": "AgZnF6", "space_group": "R-3", "property": "band gap and magnetic moments under pressure", "method": {"name": "r²SCAN, from cells of slightly less and more volume with the shape and atoms relaxed, at 0 K", "program": "dft", "known_error": "In our tests of r²SCAN on nine mostly stiff crystals without moments, the gap's dE/d ln V was on average 1.0 eV from the measured one and its dE/dP 7 meV per GPa, though a soft crystal's error per GPa can be many times that, and those tests say nothing of a magnet's slopes."}, "notes": ["The remaining notes are on the crystal's structure and ground state.", "r²SCAN can choose the wrong magnetic order, or give one to a crystal that really has none."], "caution": "Some of these results are doubtful; see the notes after them.", "values": {"gap_slope_with_pressure_meV_per_GPa": -32.2, "gap_slope_with_log_volume_eV": 0.81, "least_direct_gap_slope_with_log_volume_eV": -0.21, "log_moment_slope_with_log_volume": -0.38, "hydrostatic_bulk_modulus_GPa": 25.2}, "structure": {"cell": {"a": 5.055, "c": 13.852}, "sites": [["Ag", "3a", 0, 0, 0], ["Zn", "3b", 0, 0, 0.5], ["F", "18f", 0, 0.3606, 0.2494]], "relaxed_in": "r²SCAN", "starting_structure": "a calculated one from the Alexandria database"}, "ground_state": {"method": "r²SCAN", "program": "dft", "energy_above_hull_meV_per_atom": 2, "band_gap_eV": 0.32, "magnetic_order": "antiferromagnetic"}, "notes_on_the_results": {"notes": ["With 1% less and more volume (steps of 0.01 in ln V), and the shape and atoms relaxed, in the same magnetic order, the pressure changes by +0.26 and −0.25 GPa, which is a bulk modulus of 25.2 GPa. Each 1% of volume changes a by 0.54% and c by −0.08%.", "The r²SCAN gap changes by −8 meV when squeezed and by +8 meV when stretched, so dE/d ln V is 0.81 eV and dE/dP is −32.2 meV per GPa.", "The least direct gap changes by +2 meV when squeezed and by −2 meV when stretched, so its dE/d ln V is −0.21 eV and its dE/dP is 8.3 meV per GPa.", "The integral of the spin density's size, which is 0.13 μB per atom, changes by +0.38% when squeezed and by −0.38% when stretched, so d ln m/d ln V is −0.38.", "A slope of under 1 eV in the volume is within the method's error, so even its sign is unsure.", "The remaining notes are on the crystal's structure and ground state.", "In its magnetic order, a distortion strains the crystal by up to 2.1% and shifts atoms by up to 0.07 Å, which is averaged out in the structure that is given.", "Without a U, the gap in r²SCAN of a compound with moments on an open d shell can be several times too narrow."]}, "run_times": {"this_property": ["r²SCAN relaxation in a fixed cell, 9 runs (16 atoms, 200 k-points, spin-polarised): from 19 s (2 steps) to 44 s (6 steps) on 16 vCPUs (AMD EPYC), summing to 5.2 min.", "r²SCAN single point with band energies, 3 runs (16 atoms, 200 k-points, spin-polarised): from 21 s (bands at 74 k-points) to 42 s (bands at 96 k-points) on 16 vCPUs (AMD EPYC), summing to 91 s.", "Together these used 1.8 vCPU-hours."]}}